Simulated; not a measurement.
{"series": "HfO2 with 4 La on cation sites and 2 anion vacancies, in a cell of 32 formula units, as a (001) film", "what_changes": "the strain", "about": "These values are gathered from the members' own records, and the series may have further members that aren't given here. A pair of members is compared in the methods that have both. The methods disagree on it if two put it in opposite orders, each by more than any stated margin, and it's otherwise too close to tell if one is within that margin. Signs are counted likewise. A percentage is null where the mean size is within the margin. Agreement between methods doesn't show that they're right.", "quantities": [{"quantity": "the monoclinic (P2₁/c) phase's energy over that of the polar phase in the film's named orientation, in meV per formula unit", "methods_and_checks": ["DFT, from structures that the learned potential PET-MAD proposed. Each semilocal functional has its own relaxations, and any other method is a single point on those of r²SCAN+rVV10. A film is a bulk cell, strained from its own composition's stress-free polar phase. This phase takes its lowest orientation on that plane in r²SCAN+rVV10, while the polar one that it's set against isn't turned. The other methods mostly keep that orientation, which needn't be their lowest. The nearest checks against measurements follow, for r²SCAN+rVV10. The tetragonal phase's energy over the monoclinic's at 0 K, against the heats of that change in hot HfO2 and ZrO2: 28% too high on 2 values (mark 30%); the change is 98% off. This missed our marks. Whether the dopants with which one lab found a high remanent polarisation (Y, La, Sr, Ba, Nd, Sm and Er) favour polar over monoclinic HfO2, at 6.25%, more than those with a low one (Al, Ga, In, Mg, Co and Ni): 42 of 42 pairs go the right way. This met our marks. The order within either group wasn't tested. Which way HfO2's phases move with more Y, Sr, Ba, Mg or Ce, against experiment: 5 of 6 go the right way. This met our marks. The wrong one is Mg's."], "members": [{"member": "-2%", "note": "The polar phase isn't kept in LDA. Its own record lists a doubt. The cell that is listed as the polar phase is strongly distorted, and lies 25% of the way to the antipolar phase.", "r²SCAN": -2.2, "PBEsol": 2.6, "HSE06": -8.1}, {"member": "0%", "r²SCAN": -10.1, "PBEsol": -10.2, "LDA": 3.3, "HSE06": -17.8}, {"member": "2%", "note": "Its own record lists a doubt. The cell that is listed as the polar phase is strongly distorted, and lies 29% of the way to the tetragonal phase.", "r²SCAN": -43.5, "PBEsol": -41.7, "LDA": -30.1, "HSE06": -45.8}]}, {"quantity": "the tetragonal (P4₂/nmc) phase's energy over that of the polar phase in the film's named orientation, in meV per formula unit", "methods_and_checks": ["DFT, from structures that the learned potential PET-MAD proposed. Each semilocal functional has its own relaxations, and any other method is a single point on those of r²SCAN+rVV10. A film is a bulk cell, strained from its own composition's stress-free polar phase. This phase takes its lowest orientation on that plane in r²SCAN+rVV10, while the polar one that it's set against isn't turned. The other methods mostly keep that orientation, which needn't be their lowest. The nearest checks against measurements follow, for r²SCAN+rVV10. The tetragonal phase's energy over the monoclinic's at 0 K, against the heats of that change in hot HfO2 and ZrO2: 28% too high on 2 values (mark 30%); the change is 98% off. This missed our marks. Whether the dopants with which one lab found a high remanent polarisation (Y, La, Sr, Ba, Nd, Sm and Er) favour polar over monoclinic HfO2, at 6.25%, more than those with a low one (Al, Ga, In, Mg, Co and Ni): 42 of 42 pairs go the right way. This met our marks. The order within either group wasn't tested. Which way HfO2's phases move with more Y, Sr, Ba, Mg or Ce, against experiment: 5 of 6 go the right way. This met our marks. The wrong one is Mg's."], "members": [{"member": "-2%", "note": "The polar phase isn't kept in LDA. Its own record lists a doubt. The cell that is listed as the polar phase is strongly distorted, and lies 25% of the way to the antipolar phase. The cell that is listed as tetragonal is so only on average. It has distorted with the cell's own period, and only 43% of the Hf and Zr that could have eight bonds keep them. An undistorted tetragonal phase would lie higher.", "r²SCAN": -18.6, "PBEsol": -24.5, "HSE06": -29.3}, {"member": "0%", "note": "No value, as the tetragonal phase distorted past our own limits for counting it as that phase."}, {"member": "2%", "note": "Its own record lists a doubt. The cell that is listed as the polar phase is strongly distorted, and lies 29% of the way to the tetragonal phase. The cell that is listed as tetragonal is so only on average. It has distorted with the cell's own period, and only 10% of the Hf and Zr that could have eight bonds keep them. An undistorted tetragonal phase would lie higher.", "PBEsol": -12.2, "LDA": -21.5, "HSE06": -12.8}]}, {"quantity": "the best-oriented polar phase's energy over that of the polar phase in the film's named orientation, in meV per formula unit", "methods_and_checks": ["DFT, from structures that the learned potential PET-MAD proposed. Each semilocal functional has its own relaxations, and any other method is a single point on those of r²SCAN+rVV10. A film is a bulk cell, strained from its own composition's stress-free polar phase. This phase takes its lowest orientation on that plane in r²SCAN+rVV10, while the polar one that it's set against isn't turned. The other methods mostly keep that orientation, which needn't be their lowest. The nearest checks against measurements follow, for r²SCAN+rVV10. The tetragonal phase's energy over the monoclinic's at 0 K, against the heats of that change in hot HfO2 and ZrO2: 28% too high on 2 values (mark 30%); the change is 98% off. This missed our marks. Whether the dopants with which one lab found a high remanent polarisation (Y, La, Sr, Ba, Nd, Sm and Er) favour polar over monoclinic HfO2, at 6.25%, more than those with a low one (Al, Ga, In, Mg, Co and Ni): 42 of 42 pairs go the right way. This met our marks. The order within either group wasn't tested. Which way HfO2's phases move with more Y, Sr, Ba, Mg or Ce, against experiment: 5 of 6 go the right way. This met our marks. The wrong one is Mg's."], "members": [{"member": "-2%", "note": "The polar phase isn't kept in LDA. Its own record lists a doubt. The cell that is listed as the polar phase is strongly distorted, and lies 25% of the way to the antipolar phase.", "r²SCAN+rVV10": -21.9, "r²SCAN": -21.1, "PBEsol": -20.1, "HSE06": -27.4}, {"member": "0%", "r²SCAN+rVV10": 0.0, "r²SCAN": 0.0, "PBEsol": 0.0, "LDA": 0.0, "HSE06": 0.0}, {"member": "2%", "note": "Its own record lists a doubt. The cell that is listed as the polar phase is strongly distorted, and lies 29% of the way to the tetragonal phase.", "r²SCAN+rVV10": -13.9, "r²SCAN": -13.5, "PBEsol": -12.4, "LDA": -13.0, "HSE06": -9.9}], "agreement": {"margin": 2.0, "all methods": {"on_each_member's_sign": {"agree": 2, "disagree": 0, "too_close_to_tell": 1}, "on_each_pair's_order": {"agree": 3, "disagree": 0}}, "r²SCAN against r²SCAN+rVV10": {"on_each_member's_sign": {"agree": 2, "disagree": 0, "too_close_to_tell": 1}, "on_each_pair's_order": {"agree": 3, "disagree": 0}, "mean_difference": 0.4, "mean_absolute_difference_as_percent_of_the_mean_size": 3.4, "mean_absolute_difference_in_changes_between_members_as_percent_of_their_mean_size": 3.7}, "PBEsol against r²SCAN+rVV10": {"on_each_member's_sign": {"agree": 2, "disagree": 0, "too_close_to_tell": 1}, "on_each_pair's_order": {"agree": 3, "disagree": 0}, "mean_difference": 1.1, "mean_absolute_difference_as_percent_of_the_mean_size": 9.2, "mean_absolute_difference_in_changes_between_members_as_percent_of_their_mean_size": 8.2}, "HSE06 against r²SCAN+rVV10": {"on_each_member's_sign": {"agree": 2, "disagree": 0, "too_close_to_tell": 1}, "on_each_pair's_order": {"agree": 3, "disagree": 0}, "mean_difference": -0.5, "mean_absolute_difference_as_percent_of_the_mean_size": 26.5, "mean_absolute_difference_in_changes_between_members_as_percent_of_their_mean_size": 43.4}, "LDA against r²SCAN+rVV10": {"on_each_member's_sign": {"agree": 1, "disagree": 0, "too_close_to_tell": 1}, "on_each_pair's_order": {"agree": 1, "disagree": 0}, "mean_difference": 0.45, "mean_absolute_difference_as_percent_of_the_mean_size": 6.5, "mean_absolute_difference_in_changes_between_members_as_percent_of_their_mean_size": 6.5}}}, {"quantity": "the polar phase's gap, in eV", "methods_and_checks": ["DFT, from structures that the learned potential PET-MAD proposed. Each semilocal functional has its own relaxations, and any other method is a single point on those of r²SCAN+rVV10. A film is a bulk cell, strained from its own composition's stress-free polar phase. The gap counts a defect's level. The nearest checks against measurements follow. The HSE06 gap, against a film of Hf0.5Zr0.5O2: 6% too high on 1 value (mark 10%). This met our marks."], "members": [{"member": "-2%", "note": "The polar phase isn't kept in LDA. Its own record lists a doubt. The cell that is listed as the polar phase is strongly distorted, and lies 25% of the way to the antipolar phase.", "r²SCAN+rVV10": 4.41, "r²SCAN": 4.46, "PBEsol": 3.86, "HSE06": 5.56}, {"member": "0%", "r²SCAN+rVV10": 4.33, "r²SCAN": 4.36, "PBEsol": 3.83, "LDA": 3.78, "HSE06": 5.45}, {"member": "2%", "note": "Its own record lists a doubt. The cell that is listed as the polar phase is strongly distorted, and lies 29% of the way to the tetragonal phase.", "r²SCAN+rVV10": 4.26, "r²SCAN": 4.33, "PBEsol": 3.81, "LDA": 3.76, "HSE06": 5.39}], "agreement": {"margin": 0.03, "all methods": {"on_each_member's_sign": {"agree": 3, "disagree": 0}, "on_each_pair's_order": {"agree": 1, "disagree": 0, "too_close_to_tell": 2}}, "r²SCAN against r²SCAN+rVV10": {"on_each_member's_sign": {"agree": 3, "disagree": 0}, "on_each_pair's_order": {"agree": 2, "disagree": 0, "too_close_to_tell": 1}, "mean_difference": 0.05, "mean_absolute_difference_as_percent_of_the_mean_size": 1.2, "mean_absolute_difference_in_changes_between_members_as_percent_of_their_mean_size": 26.7}, "PBEsol against r²SCAN+rVV10": {"on_each_member's_sign": {"agree": 3, "disagree": 0}, "on_each_pair's_order": {"agree": 1, "disagree": 0, "too_close_to_tell": 2}, "mean_difference": -0.5, "mean_absolute_difference_as_percent_of_the_mean_size": 11.5, "mean_absolute_difference_in_changes_between_members_as_percent_of_their_mean_size": 66.7}, "HSE06 against r²SCAN+rVV10": {"on_each_member's_sign": {"agree": 3, "disagree": 0}, "on_each_pair's_order": {"agree": 3, "disagree": 0}, "mean_difference": 1.13, "mean_absolute_difference_as_percent_of_the_mean_size": 26.2, "mean_absolute_difference_in_changes_between_members_as_percent_of_their_mean_size": 20.0}, "LDA against r²SCAN+rVV10": {"on_each_member's_sign": {"agree": 2, "disagree": 0}, "on_each_pair's_order": {"agree": 0, "disagree": 0, "too_close_to_tell": 1}, "mean_difference": -0.525, "mean_absolute_difference_as_percent_of_the_mean_size": 12.2, "mean_absolute_difference_in_changes_between_members_as_percent_of_their_mean_size": 71.4}}}, {"quantity": "the barrier to uniform reversal across the cation planes, in meV per formula unit", "methods_and_checks": ["DFT, from structures that the learned potential PET-MAD proposed. Each semilocal functional has its own relaxations, and any other method is a single point on those of r²SCAN+rVV10. A film is a bulk cell, strained from its own composition's stress-free polar phase. A barrier is its top over the starting state, so it leaves out the larger climb from any lower structure on the way. Barriers have no measured values. The nearest checks against measurements follow, for r²SCAN+rVV10. The steepest slope of a uniform reversal's energy against its polarisation, on the route where it's least, against the coercive fields along c of (111) HfO2 films with Ce, Y or Zr: 7.7 times as large on 5 values (mark 50%). This missed our marks. Films switch by nuclei and moving walls."], "members": [{"member": "-2%", "note": "The polar phase isn't kept in LDA. Its own record lists a doubt. The cell that is listed as the polar phase is strongly distorted, and lies 25% of the way to the antipolar phase.", "r²SCAN+rVV10": 186.1, "r²SCAN": 184.1, "PBEsol": 177.0, "HSE06": 191.9}, {"member": "0%", "note": "Its own record lists a doubt. On the route across the cation planes, in r²SCAN+rVV10, r²SCAN, PBEsol and LDA, an atom ends on another site than its own, as when it fills a vacancy. That hop is part of the route's energies and of the charge that it moves.", "r²SCAN+rVV10": 187.1, "r²SCAN": 189.6, "PBEsol": 180.6, "LDA": 187.3, "HSE06": 201.2}, {"member": "2%", "note": "Its own record lists a doubt. The cell that is listed as the polar phase is strongly distorted, and lies 29% of the way to the tetragonal phase. On the route across the cation planes, in r²SCAN+rVV10, r²SCAN, PBEsol and LDA, an atom ends on another site than its own, as when it fills a vacancy. That hop is part of the route's energies and of the charge that it moves.", "r²SCAN+rVV10": 177.4, "r²SCAN": 184.7, "PBEsol": 172.4, "LDA": 174.5, "HSE06": 198.2}], "agreement": {"margin": 2.0, "all methods": {"on_each_member's_sign": {"agree": 3, "disagree": 0}, "on_each_pair's_order": {"agree": 1, "disagree": 1, "too_close_to_tell": 1}}, "r²SCAN against r²SCAN+rVV10": {"on_each_member's_sign": {"agree": 3, "disagree": 0}, "on_each_pair's_order": {"agree": 1, "disagree": 0, "too_close_to_tell": 2}, "mean_difference": 2.6, "mean_absolute_difference_as_percent_of_the_mean_size": 2.1, "mean_absolute_difference_in_changes_between_members_as_percent_of_their_mean_size": 95.9}, "PBEsol against r²SCAN+rVV10": {"on_each_member's_sign": {"agree": 3, "disagree": 0}, "on_each_pair's_order": {"agree": 2, "disagree": 0, "too_close_to_tell": 1}, "mean_difference": -6.87, "mean_absolute_difference_as_percent_of_the_mean_size": 3.7, "mean_absolute_difference_in_changes_between_members_as_percent_of_their_mean_size": 42.3}, "HSE06 against r²SCAN+rVV10": {"on_each_member's_sign": {"agree": 3, "disagree": 0}, "on_each_pair's_order": {"agree": 1, "disagree": 1, "too_close_to_tell": 1}, "mean_difference": 13.6, "mean_absolute_difference_as_percent_of_the_mean_size": 7.4, "mean_absolute_difference_in_changes_between_members_as_percent_of_their_mean_size": 154.6}, "LDA against r²SCAN+rVV10": {"on_each_member's_sign": {"agree": 2, "disagree": 0}, "on_each_pair's_order": {"agree": 1, "disagree": 0}, "mean_difference": -1.35, "mean_absolute_difference_as_percent_of_the_mean_size": 0.9, "mean_absolute_difference_in_changes_between_members_as_percent_of_their_mean_size": 32.0}}}, {"quantity": "the barrier on the lowest free path found, in meV per formula unit", "methods_and_checks": ["DFT, from structures that the learned potential PET-MAD proposed. Each semilocal functional has its own relaxations, and any other method is a single point on those of r²SCAN+rVV10. A film is a bulk cell, strained from its own composition's stress-free polar phase. A barrier is its top over the starting state, so it leaves out the larger climb from any lower structure on the way. On a free path the rows of atoms needn't reverse in step, so its barrier depends on the cell's size. The main method is r²SCAN+rVV10. The other methods have only the saddle that is highest in the main one. Barriers have no measured values. The nearest checks against measurements follow, for r²SCAN+rVV10. The steepest slope of a uniform reversal's energy against its polarisation, on the route where it's least, against the coercive fields along c of (111) HfO2 films with Ce, Y or Zr: 7.7 times as large on 5 values (mark 50%). This missed our marks. Films switch by nuclei and moving walls."], "members": [{"member": "-2%", "note": "The polar phase isn't kept in LDA. Not every route had a reversed state to search towards. Its own record lists a doubt. The cell that is listed as the polar phase is strongly distorted, and lies 25% of the way to the antipolar phase.", "r²SCAN+rVV10": 80.6, "r²SCAN": 76.5, "PBEsol": 76.5, "HSE06": 78.1}, {"member": "0%", "note": "Not every route had a reversed state to search towards. The free path began as the route across the cation planes. Its own record lists a doubt. On the route across the cation planes, in r²SCAN+rVV10, r²SCAN, PBEsol and LDA, an atom ends on another site than its own, as when it fills a vacancy. That hop is part of the route's energies and of the charge that it moves.", "r²SCAN+rVV10": 81.3, "r²SCAN": 77.2, "PBEsol": 74.9, "LDA": 80.9, "HSE06": 77.4}, {"member": "2%", "note": "Not every route had a reversed state to search towards. The free path began as the route across the cation planes. Its own record lists a doubt. The cell that is listed as the polar phase is strongly distorted, and lies 29% of the way to the tetragonal phase. On the route across the cation planes, in r²SCAN+rVV10, r²SCAN, PBEsol and LDA, an atom ends on another site than its own, as when it fills a vacancy. That hop is part of the route's energies and of the charge that it moves.", "r²SCAN+rVV10": 93.4, "r²SCAN": 89.7, "PBEsol": 85.1, "LDA": 91.5, "HSE06": 90.5}], "agreement": {"margin": 2.0, "all methods": {"on_each_member's_sign": {"agree": 3, "disagree": 0}, "on_each_pair's_order": {"agree": 2, "disagree": 0, "too_close_to_tell": 1}}, "r²SCAN against r²SCAN+rVV10": {"on_each_member's_sign": {"agree": 3, "disagree": 0}, "on_each_pair's_order": {"agree": 2, "disagree": 0, "too_close_to_tell": 1}, "mean_difference": -3.97, "mean_absolute_difference_as_percent_of_the_mean_size": 4.7, "mean_absolute_difference_in_changes_between_members_as_percent_of_their_mean_size": 3.1}, "PBEsol against r²SCAN+rVV10": {"on_each_member's_sign": {"agree": 3, "disagree": 0}, "on_each_pair's_order": {"agree": 2, "disagree": 0, "too_close_to_tell": 1}, "mean_difference": -6.27, "mean_absolute_difference_as_percent_of_the_mean_size": 7.4, "mean_absolute_difference_in_changes_between_members_as_percent_of_their_mean_size": 32.8}, "HSE06 against r²SCAN+rVV10": {"on_each_member's_sign": {"agree": 3, "disagree": 0}, "on_each_pair's_order": {"agree": 2, "disagree": 0, "too_close_to_tell": 1}, "mean_difference": -3.1, "mean_absolute_difference_as_percent_of_the_mean_size": 3.6, "mean_absolute_difference_in_changes_between_members_as_percent_of_their_mean_size": 10.9}, "LDA against r²SCAN+rVV10": {"on_each_member's_sign": {"agree": 2, "disagree": 0}, "on_each_pair's_order": {"agree": 1, "disagree": 0}, "mean_difference": -1.15, "mean_absolute_difference_as_percent_of_the_mean_size": 1.3, "mean_absolute_difference_in_changes_between_members_as_percent_of_their_mean_size": 12.4}}}, {"quantity": "the polarisation that reverses across the cation planes, in μC/cm²", "methods_and_checks": ["DFT, from structures that the learned potential PET-MAD proposed. Each semilocal functional has its own relaxations, and any other method is a single point on those of r²SCAN+rVV10. A film is a bulk cell, strained from its own composition's stress-free polar phase. The nearest checks against measurements follow, for r²SCAN+rVV10. The polarisation by the tetragonal route, against spontaneous ones inferred from Y-doped HfO2 films: 12% off on 3 values (mark 20%). This met our marks. That polarisation, against √3 times the remanent one of (111) HfO2 films with Ce, Y or Zr: 2.1 times as large on 5 values (mark 20%); the changes are 46% off; 2 of 2 go the right way. This missed our marks. A remanent value counts only the part of a film that is polar and switches."], "members": [{"member": "-2%", "note": "The polar phase isn't kept in LDA. Its own record lists a doubt. The cell that is listed as the polar phase is strongly distorted, and lies 25% of the way to the antipolar phase.", "r²SCAN+rVV10": 77.8, "r²SCAN": 77.9, "PBEsol": 78.6}, {"member": "0%", "note": "Its own record lists a doubt. On the route across the cation planes, in r²SCAN+rVV10, r²SCAN, PBEsol and LDA, an atom ends on another site than its own, as when it fills a vacancy. That hop is part of the route's energies and of the charge that it moves.", "r²SCAN+rVV10": 73.7, "r²SCAN": 74.5, "PBEsol": 74.3, "LDA": 75.2}, {"member": "2%", "note": "Its own record lists a doubt. The cell that is listed as the polar phase is strongly distorted, and lies 29% of the way to the tetragonal phase. On the route across the cation planes, in r²SCAN+rVV10, r²SCAN, PBEsol and LDA, an atom ends on another site than its own, as when it fills a vacancy. That hop is part of the route's energies and of the charge that it moves.", "r²SCAN+rVV10": 77.3, "r²SCAN": 79.4, "PBEsol": 78.0, "LDA": 74.9}], "agreement": {"margin": 0.3, "all methods": {"on_each_member's_sign": {"agree": 3, "disagree": 0}, "on_each_pair's_order": {"agree": 1, "disagree": 1, "too_close_to_tell": 1}}, "r²SCAN against r²SCAN+rVV10": {"on_each_member's_sign": {"agree": 3, "disagree": 0}, "on_each_pair's_order": {"agree": 2, "disagree": 1}, "mean_difference": 1.0, "mean_absolute_difference_as_percent_of_the_mean_size": 1.3, "mean_absolute_difference_in_changes_between_members_as_percent_of_their_mean_size": 48.8}, "PBEsol against r²SCAN+rVV10": {"on_each_member's_sign": {"agree": 3, "disagree": 0}, "on_each_pair's_order": {"agree": 3, "disagree": 0}, "mean_difference": 0.7, "mean_absolute_difference_as_percent_of_the_mean_size": 0.9, "mean_absolute_difference_in_changes_between_members_as_percent_of_their_mean_size": 4.9}, "LDA against r²SCAN+rVV10": {"on_each_member's_sign": {"agree": 2, "disagree": 0}, "on_each_pair's_order": {"agree": 0, "disagree": 0, "too_close_to_tell": 1}, "mean_difference": -0.45, "mean_absolute_difference_as_percent_of_the_mean_size": 2.6, "mean_absolute_difference_in_changes_between_members_as_percent_of_their_mean_size": 108.3}}}]}